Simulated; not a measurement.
{"formula": "La2Cu4GaAl", "space_group": "P-3m1", "property": "electric field gradients and quadrupole couplings", "method": {"name": "r²SCAN", "program": "dft", "known_error": "In our tests on 74 crystals, 83 quadrupole couplings of various elements lay typically 10% from the measured ones, and within 25% four times in five, though small ones can be far off."}, "notes": ["The gradients are for atoms at rest. Vzz is the tensor's principal value of largest size. A coupling is the size of eQVzz/h, for the isotope's tabulated quadrupole moment Q (Stone, IAEA, INDC(NDS)-0833, 2021). A site's number counts its element's sites in the structure's order."], "caution": "Some of these results are doubtful; see the notes after them.", "values": {"sites": {"La": {"Vzz_1e21_V_per_m2": -10.1, "asymmetry": 0.0, "isotope": "139La", "quadrupole_coupling_size_MHz": 50.2, "highest_NQR_line_MHz": 10.8}, "Cu1": {"Vzz_1e21_V_per_m2": 6.59, "asymmetry": 0.0, "Vzz_axis": "along c", "isotope": "63Cu", "quadrupole_coupling_size_MHz": 35.0, "highest_NQR_line_MHz": 17.5}, "Cu2": {"Vzz_1e21_V_per_m2": 6.51, "asymmetry": 0.0, "Vzz_axis": "along c", "isotope": "63Cu", "quadrupole_coupling_size_MHz": 34.6, "highest_NQR_line_MHz": 17.3}, "Ga": {"Vzz_1e21_V_per_m2": 4.1, "asymmetry": 0.0, "isotope": "69Ga", "quadrupole_coupling_size_MHz": 17.0, "highest_NQR_line_MHz": 8.48}, "Al": {"Vzz_1e21_V_per_m2": 1.87, "asymmetry": 0.0, "isotope": "27Al", "quadrupole_coupling_size_MHz": 6.64, "highest_NQR_line_MHz": 1.99}}}, "structure": {"cell": {"a": 4.241, "c": 10.108}, "sites": [["La", "2d", "1/3", "2/3", 0.2495], ["Cu", "2d", "1/3", "2/3", 0.5444], ["Cu", "2d", "1/3", "2/3", 0.9541], ["Ga", "1a", 0, 0, 0], ["Al", "1b", 0, 0, 0.5]], "relaxed_in": "r²SCAN", "starting_structure": "a calculated one from the Open Quantum Materials Database"}, "ground_state": {"method": "r²SCAN", "program": "dft", "energy_above_hull_meV_per_atom": 38, "magnetic_order": "none"}, "notes_on_the_results": {"notes": ["By Löwdin's projections, Cu1's d orbitals hold 9.72 electrons, and dxy + dx²−y² − (dxz + dyz)/2 − dz² is −0.02, with z along the axis of Vzz; Cu2's d orbitals hold 9.71 electrons, and dxy + dx²−y² − (dxz + dyz)/2 − dz² is −0.02, with z along the axis of Vzz. These counts move charge from anions to cations, so they compare only between sites with like neighbours, and to about 0.03 electron. A positive imbalance makes Vzz more positive, but uneven p orbitals, which aren't counted, often outweigh it.", "At La, Ga and Al, a coarser mesh of k-points may change the gradient by up to a quarter, or by 0.04 × 10²¹ V/m² where it is small."]}, "run_times": {"this_property": ["r²SCAN single point with electric field gradients (8 atoms, 2,888 k-points): 24 s on 16 vCPUs (AMD EPYC).", "r²SCAN single point with electric field gradients (8 atoms, 1,125 k-points): 32 s on 4 vCPUs (AMD EPYC).", "r²SCAN single point (8 atoms, 576 k-points): 24 s on 4 vCPUs (AMD EPYC).", "Together these used 10 vCPU-minutes."]}}